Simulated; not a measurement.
{"formula": "TiN", "space_group": "Fm-3m", "property": "sound speeds, the Debye temperature, and rough estimates of the thermal conductivity", "method": {"name": "Christoffel's equation for sound, starting from the crystal as relaxed in revPBE+D3", "program": "dft", "run_in": "revPBE+D3", "by_quantity": ["Debye temperature, longitudinal speed of sound, transverse speed of sound: revPBE+D3, from the elastic constants"], "in_general": "The elastic constants, from strained cells in the ground state's own method, give the speeds and the Debye temperature. Cahill's model gives the conductivity of a glass, and Slack's formula a rough one for the crystal, with no scattering calculated and the anharmonicity guessed from Poisson's ratio. In our test on 51 measured crystals, with r²SCAN's elastic constants, Slack's was typically off by a factor of 2.6, either way. The ground state's own program gives the stresses. Our own scripts fit the elastic constants to them, and apply the published formulas."}, "structure": {"cell": {"a": 4.185}, "sites": [["Ti", "4a", 0, 0, 0], ["N", "4b", 0.5, 0.5, 0.5]], "relaxed_in": "revPBE+D3", "starting_structure": "a measured one from the Crystallography Open Database"}, "values": {"longitudinal_sound_speed_of_a_polycrystal_in_km/s": 10.2, "shear_sound_speed_of_a_polycrystal_in_km/s": 6.11, "Debye_mean_of_the_sound_speeds_in_km/s": 6.72, "highest_sound_speed_in_any_direction_in_km/s": 11.04, "lowest_sound_speed_in_any_direction_in_km/s": 5.52, "acoustic_impedance_of_a_polycrystal_in_MRayl": 57.2, "Debye_temperature_from_the_elastic_constants_in_K": 956, "least_lattice_thermal_conductivity_at_300_K_by_Cahill's_model_in_W/(m_K)": 1.74, "lattice_thermal_conductivity_at_300_K_by_Slack's_formula_in_W/(m_K)": null}, "notes_on_the_results": {"notes": ["Sound, from the elastic constants by the DFT code's revPBE+D3: in a polycrystal 10.20 km/s lengthwise and 6.11 in shear, from a bulk modulus of 304 GPa, a shear modulus of 210 GPa and a density of 5.61 g/cm³. Its acoustic impedance is 57.2 MRayl.", "The three waves' speeds in km/s are 11.04, 5.52 and 5.52 along a. Over all directions they range from 5.52 to 11.04.", "Debye temperature: 956 K, from a mean speed of 6.72 km/s, which is over the single crystal's directions and weights the slowest waves most.", "Cahill's model gives 1.74 W/(m K) at 300 K for the conductivity that its lattice would have as a glass, which is roughly the least that it could have.", "In revPBE+D3 it is a metal, whose electrons carry and scatter heat, so Slack's estimate is left out."]}, "run_times": {"this_calculation": ["revPBE+D3 relaxation in a fixed cell for the elastic constants, 2 runs (2 atoms, 28×28×28 k-mesh, 1 step): 4 to 5 s each on 16 vCPUs (Intel Xeon)."]}}